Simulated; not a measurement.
{"formula": "C7H4N2O2S2", "space_group": "P2_1/c", "property": "effective masses", "method": {"name": "r²SCAN+rVV10 without spin–orbit coupling or phonons, as the bare bands' conductivity masses, averaged over each edge's carriers at 300 K", "program": "The DFT code and BoltzTraP2 26.3.1"}, "notes": ["A carrier's mass is the harmonic mean over directions.", "The distance to the next band is the least at one k-point, among the states within 0.1 eV of the edge.", "A density-of-states mass gives the effective density of states at 300 K, and can lie under the conductivity mass where a band isn't parabolic.", "Values are capped at 50 mₑ. A heavier mass is only rough, and the interpolation's noise can make it far too light.", "Coordinates of k are in the reciprocal axes of the conventional cell.", "The remaining notes are on the crystal's structure and ground state.", "In a crystal of molecules, the gap in r²SCAN+rVV10 was typically 35 to 45% narrower than by G₀W₀ in our tests."], "caution": "The crystal's structure or ground state is in some doubt; see the notes after the results.", "values": {"electron_mass_mₑ": 14, "electron_masses_by_direction_mₑ": {"at 11° from the normal to the ab plane": 6.8, "at 11° from a": 16, "along b": "over 50"}, "electron_density_of_states_mass_mₑ": 8.4, "effective_density_of_conduction_states_at_300_K_per_cm3": 6.1e+20, "conduction_bottom_at": "zone-boundary point k = (0.5, 0, 0)", "distance_to_the_next_conduction_band_eV": 0.0, "hole_mass_mₑ": 21, "hole_masses_by_direction_mₑ": {"at 14° from the normal to the bc plane": 13, "at 14° from c": 28, "along b": 34}, "hole_density_of_states_mass_mₑ": 14, "effective_density_of_valence_states_at_300_K_per_cm3": 1.4e+21, "valence_top_at": "near k = (0.17, 0, −0.06)", "distance_to_the_next_valence_band_eV": 0.0}, "structure": {"cell": {"a": 3.806, "b": 25.728, "c": 8.79, "beta": 113.51}, "sites": [["C", "4e", 0.129, 0.168, 0.3615], ["C", "4e", 0.1113, 0.1215, 0.4398], ["C", "4e", 0.1388, 0.583, 0.1497], ["C", "4e", 0.1849, 0.0764, 0.9184], ["C", "4e", 0.0993, 0.6788, 0.3038], ["C", "4e", 0.3665, 0.5925, 0.3162], ["C", "4e", 0.3504, 0.6401, 0.3923], ["H", "4e", 0.1578, 0.5466, 0.0921], ["H", "4e", 0.0813, 0.7159, 0.358], ["H", "4e", 0.2989, 0.1156, 0.5685], ["H", "4e", 0.3103, 0.0233, 0.1124], ["O", "4e", 0.4354, 0.2467, 0.3841], ["O", "4e", 0.3887, 0.6974, 0.8979], ["N", "4e", 0.4093, 0.2068, 0.4562], ["N", "4e", 0.3756, 0.0589, 0.0752], ["S", "4e", 0.1332, 0.5427, 0.7372], ["S", "4e", 0.3236, 0.1399, 0.901]], "relaxed_in": "r²SCAN+rVV10", "starting_structure": "a measured one from the Crystallography Open Database"}, "ground_state": {"method": "r²SCAN+rVV10", "program": "dft", "energy_above_hull_meV_per_atom": 376, "magnetic_order": "none"}, "notes_on_the_results": {"notes": ["Electrons, whose edge lies at the zone-boundary point k = (0.5, 0, 0): 6.76 mₑ at 11° from the normal to the ab plane, 16.5 at 11° from a and 82 along b, with a harmonic mean of 13.6. Their density-of-states mass, with all bands and valleys, is 8.40 mₑ. At the edge's own wavevector, the next band lies 0.01 eV higher. Among the states within 0.1 eV of the edge, that vertical distance falls to zero.", "The remaining notes are on the crystal's structure and ground state.", "The crystal's relaxation moved far from the starting structure."], "on_the_method": {"known_error": "We have no test on crystals of molecules or on bands as narrow as its electrons' and holes', whose masses depend strongly on the functional, and whose real carriers often hop as small polarons."}}, "run_times": {"this_property": ["r²SCAN+rVV10 single point with band energies, 6 runs (68 atoms, 18 k-points): from 18 s (bands at 1 k-point) to 2.8 min (bands at 320 k-points) on 16 vCPUs (Intel Xeon), summing to 8.9 min.", "BoltzTraP2, band interpolation and Boltzmann transport (68 atoms, 12 bands, 264 irreducible k-points): 4 s on 4 vCPUs (Intel Xeon).", "Together these used 2.4 vCPU-hours."]}}